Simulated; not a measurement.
{"formula": "Dy6Co2Ga", "space_group": "Immm", "property": "orbital make-up of the electronic states", "method": {"name": "r²SCAN, with Löwdin's projections of the states", "program": "our DFT code", "known_error": "In our tests on 61 crystals, our DFT code and VASP agreed within 0.05 eV on a centre and 1 point on a share nine times in ten, but another choice of orbitals often changes a share by 10 to 60% of itself, and typically moves a centre by 0.1 eV, or by 0.3 for an early metal's d and 0.7 for a metal's p."}, "notes": ["Our DFT code projects the states on free atoms' orbitals, made orthogonal by Löwdin's method, and our own script averages over energy, so counts and shares are approximate.", "A shell's centre is the mean energy of the middle 80% of its filled states, over all its element's atoms, and its marks are the means around their 10% and 90% points. Its count includes its share of the bonds, so a formally empty shell has one too.", "Energies are from the Fermi level, and states are counted down to −12 eV, or −17 for Dy 5d, Ga 4s and Ga 4p. A shell may have gaps between its marks, so its centre is a mean and needn't be a level. Weight in a distant band can pull a mark far out, and the centre too.", "Densities of states are of both spins, and are converged to about 5%, except beside narrow peaks and in dips. Those at the Fermi level are averaged over about 0.1 eV, so beside a steep edge they take in its tail.", "The rest of the states lies in shells that aren't named, such as most elements' outer s, or in no orbital, as between the atoms. Most metals' empty p shells aren't projected on, so their neighbours' counts and shares take in part of that weight.", "The d shell of Dy is wide enough to take in part of the neighbours' states, so its weight in the filled states and at the Fermi level can be too high.", "The remaining notes are on the crystal's structure and ground state.", "Dy is calculated as trivalent, with its 4f electrons held in the core, so their moment and levels are left out. Its PAW file is pslibrary's, regenerated with an added f projector that was set by agreement with VASP.", "r²SCAN puts the magnetic metals Cr, Fe and Co too low in energy beside many of their compounds, so one that has been made can seem unstable, most of all where that element is among its competing phases.", "r²SCAN can give a metal moments that are too large, or that the real one lacks, and can choose the wrong order."], "structure": {"cell": {"a": 9.192, "b": 9.578, "c": 9.776}, "sites": [["Dy", "8l", 0, 0.3044, 0.2391], ["Dy", "8m", 0.1876, 0, 0.1725], ["Dy", "8n", 0.2799, 0.3207, 0], ["Co", "4g", 0, 0.1632, 0], ["Co", "4i", 0, 0, 0.3875], ["Ga", "2b", 0, 0.5, 0.5], ["Ga", "2d", 0.5, 0, 0.5]], "relaxed_in": "r²SCAN", "starting_structure": "a calculated one from the Materials Project"}, "values": {"filled_shells": {"Dy 5d": {"electrons_per_atom": 2.1, "centre_eV": -1.53, "lower_mark_eV": -3.4, "upper_mark_eV": -0.3}, "Co 3d": {"electrons_per_atom": 7.9, "centre_eV": -1.67, "lower_mark_eV": -2.7, "upper_mark_eV": -0.7}, "Ga 4s": {"electrons_per_atom": 1.2, "centre_eV": -6.21, "lower_mark_eV": -6.9, "upper_mark_eV": -3.6}, "Ga 4p": {"electrons_per_atom": 2.5, "centre_eV": -1.7, "lower_mark_eV": -3.4, "upper_mark_eV": -0.4}}, "states_at_the_fermi_level_per_eV_per_atom": 0.58, "mean_states_per_eV_per_atom_in_ranges_from_the_fermi_level": {"−1.5 to 0 eV": 1.15, "−0.3 to 0 eV": 0.82, "0 to 0.3 eV": 0.59, "0 to 1.5 eV": 0.97}, "shares_at_the_fermi_level_percent": {"Dy 5d": 63, "Co 3d": 17, "Ga 4p": 5, "Ga 4s": 1, "the rest": 14}, "states_at_the_fermi_level_per_eV_per_atom_of_its_element": {"Dy 5d": 0.55, "Co 3d": 0.43, "Ga 4s": 0.029, "Ga 4p": 0.27}}, "ground_state": {"method": "r²SCAN", "program": "our DFT code", "energy_above_hull_meV_per_atom": 12, "magnetic_order_without_4f_moments": "antiferromagnetic"}, "notes_on_the_results": {"notes": ["Within 1.5 eV of the Fermi level the density of states, per eV and atom and averaged over about 0.1 eV, is highest (1.58) at the upper end of that range. Within 1.5 eV of the Fermi level it is lowest (0.54) at +0.10 eV."]}, "run_times": {"this_property": ["Our DFT code, r²SCAN single point with density of states (36 atoms, 4×4×4 k-mesh, 7×7×7 k-mesh for the density of states, spin-polarised): 8.6 min on 16 vCPUs (AMD EPYC)."]}}